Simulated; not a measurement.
{"formula": "LiTa3Ir4Sb4", "space_group": "I-42m", "property": "refractive index and optical absorption", "method": {"name": "r²SCAN by independent particles, moved to HSE06's gap, without excitons, local fields, phonons or spin–orbit coupling", "program": "dft", "known_error": "In our tests on 54 crystals with direct gaps over 1.2 eV, it missed the refractive index measured below the gap by 3% on average, while Abbe numbers were about a quarter too high, and absorption near the edge was often only half the measured."}, "notes": ["If p, d or f levels of Ir and Sb form a band edge, spin–orbit coupling mixes them, which can brighten a weak or forbidden transition, though not one that parity forbids.", "The onsets share the error of HSE06's gap. In our tests on nine compounds of Pd, Pt or Ir without moments, none an oxide, fluoride or chloride, HSE06 missed the measured gap by 0.3 eV on average, either way."], "caution": "Some of these results are doubtful; see the notes after them.", "values": {"refractive_index_at_long_wavelengths": 3.79, "electronic_permittivity": 14.4, "refractive_index_at_589_nm": 4.62, "refractive_index_at_589_nm_by_polarisation": {"across c": 4.58, "along c": 4.71}, "birefringence_at_long_wavelengths": 0.012, "birefringence_at_589_nm": 0.131, "abbe_number": null, "onset_of_direct_absorption_at_1_per_μm_eV": 2.06, "onset_above_band_gap_eV": 0.75, "onset_of_direct_absorption_at_10_per_μm_eV": 2.55, "direct_absorption_at_589_nm_per_μm": 3.3, "efficiency_of_an_ideal_solar_cell_0.5_μm_thick_by_direct_absorption_percent": 12.3}, "structure": {"cell": {"a": 6.209, "c": 12.307}, "sites": [["Li", "2a", 0, 0, 0], ["Ta", "2b", 0, 0, 0.5], ["Ta", "4d", 0, 0.5, 0.25], ["Ir", "8i", 0.2335, 0.2335, 0.3684], ["Sb", "4c", 0, 0.5, 0], ["Sb", "4e", 0, 0, 0.2357]], "relaxed_in": "r²SCAN", "starting_structure": "a calculated one from the Open Quantum Materials Database"}, "ground_state": {"method": "r²SCAN", "program": "dft", "energy_above_hull_meV_per_atom": 0, "magnetic_order": "none"}, "notes_on_the_results": {"notes": ["Every transition is moved up by 0.46 eV, which makes the least direct gap 1.82 eV, as in HSE06. The band gap in HSE06 is 1.31 eV, and without phonons nothing is absorbed between the two.", "The transition across r²SCAN's least direct gap, at Γ, is forbidden or nearly so: its Kane energy 2|p|²/m is under 0.01 eV. The first transition at that point whose mean Kane energy is 1 eV or more lies 0.93 eV higher.", "The polarisations' onsets lie close together: their spread, from where one reaches 1 per μm to where all do, is 0.04 eV.", "Up to 9 eV, the mean ε₂, smoothed by 0.1 eV, has peaks of 26 at 3.6 eV and 15 at 6.0 eV.", "Light of 589 nm lies above the direct gap, so the index there is the real part of a complex one, which we haven't tested and which can change fast with the wavelength. The mean index rises by 0.9706 from 656 to 486 nm, for an Abbe number of 3.7, which doesn't count, since the crystal absorbs at or near those wavelengths.", "Sunlight (AM1.5G) offers 35.7 mA/cm² above the band gap of 1.31 eV, of which a film 500 nm thick on a mirror, with no reflection at its front, absorbs 13.5 by direct transitions. With only the radiative loss of a perfect absorber with that gap, a film's efficiency would be 12.3%. With so indirect a gap a real film also absorbs with a phonon's help, as silicon does, and could be far more efficient.", "Spin–orbit coupling, which is left out, narrows the least direct gap by 0.11 eV, and may move the onsets by as much.", "The remaining notes are on the crystal's structure and ground state.", "Without spin–orbit coupling, a narrow gap in r²SCAN of a compound of Sb, Te, Hg or Tl can be too wide as well as too narrow."]}, "run_times": {"this_property": ["HSE06 single point with band energies (12 atoms, 75 k-points, bands at 3 k-points): 57 s on 16 vCPUs (Intel Xeon).", "r²SCAN single point with independent-particle optics (12 atoms, 147 k-points, 167 bands, k·p interpolation between the k-points): 64 s on 4 vCPUs (AMD EPYC).", "r²SCAN single point with independent-particle optics (12 atoms, 147 k-points, 1 k-point for the optics, 53 empty bands): 24 s on 4 vCPUs (AMD EPYC).", "Together these used 21 vCPU-minutes."]}}